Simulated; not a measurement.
{"formula": "La5Si3", "space_group": "I4/mcm", "property": "relaxed structure and ground state", "method": {"name": "r²SCAN+D3", "program": "dft", "in_general": "The crystal is relaxed with density functional theory in a plane-wave PAW code, using r²SCAN+D3, with spin. That is r²SCAN, a meta-GGA functional, with the D3(BJ) correction for dispersion forces. DFT starts from a learned potential's guess (PET-MAD or PET-OMat) where that lies near the starting structure, and from the starting structure too where the guess goes far. A few collinear magnetic orders are tried wherever a moment survives, and the relaxation keeps the starting symmetry unless such an order lowers it. All this is at 0 K, for perfectly ordered crystals, without zero-point energy, spin–orbit coupling or a Hubbard U. D3 adds an attraction between pairs of atoms, whose strength goes by their elements and their numbers of neighbours. It is used with Becke–Johnson damping and without its three-body term. D4 has one, but its pair terms differ too, since they depend on charges and have other fitted numbers. In the binding between layers, chains or molecules, that difference outweighed the triples in about half of 38 crystals that we compared. For some elements the pairs' strength can change abruptly with the number of neighbours, which put steps of up to 75 meV per atom in the energies of their measured crystals as we scaled the cells. Such steps turned up with Cr, Mn, Fe, Co, Ni, Ge, Mo, Tc, Ru, Pd, In, Sn, W, Re, Tl and Pb, though seldom with some of them."}, "values": {"volume_Å3_per_atom": 27.72, "density_g_per_cm3": 5.83, "formation_energy_eV_per_atom": -0.692, "band_gap_eV": 0.0, "magnetic_order": "ferromagnetic", "net_spin_moment_μB_per_formula_unit": 0.89, "largest_atomic_spin_moment_μB": 0.34}, "structure": {"cell": {"a": 7.995, "c": 13.879}, "sites": [["La", "4c", 0, 0, 0], ["La", "16l", 0.179, 0.679, 0.1478], ["Si", "4a", 0, 0, 0.25], ["Si", "8h", 0.3887, 0.8887, 0]], "relaxed_in": "r²SCAN+D3", "starting_structure": "a measured one from the Crystallography Open Database", "before_relaxation": {"space_group": "I4/mcm", "cell": {"a": 7.976, "c": 14.107}, "sites": [["La", "4c", 0, 0, 0], ["La", "16l", 0.1769, 0.6769, 0.1466], ["Si", "4a", 0, 0, 0.25], ["Si", "8h", 0.3865, 0.8865, 0]]}}, "measured": ["Measured at an unlisted temperature: a = 7.976 Å and c = 14.107 Å (Gout et al., Journal of Alloys and Compounds 338, 153, 2002; COD 1531377). The relaxed volume is 1.1% smaller. In the measured cell, the relaxed fractional coordinates put every atom within 0.03 Å of its measured place."], "notes_on_the_results": {"notes": ["Relaxed La₅Si₃: space group I4/mcm, 16 atoms in the primitive cell, 27.72 Å³ per atom, 5.83 g/cm³", "Neighbours: La1 has 6 Si (4 at 3.23 and 2 at 3.47 Å) and 8 La at 3.58 Å. La2 has 5 Si (3 at 3.14 and 2 at 3.26 Å) and 11 La (3 at 3.26 to 3.58 and 8 at 4.03 to 4.16 Å). Si1 has 10 La (8 at 3.26 and 2 at 3.47 Å). Si2 has 1 Si at 2.52 Å and 8 La (6 at 3.14 and 2 at 3.23 Å).", "Formation energy: −0.692 eV per atom, from double hcp La (space group P6_3/mmc) and Si (space group Fd-3m).", "Magnetism: ferromagnetic, with a net moment of 0.89 μB per formula unit (μ₀M = 0.047 T). The moments within atomic spheres, whose radii are about 0.4 of each atom's shortest bond and so grow with it, are La1 0.34, La2 0.05, Si1 −0.04 μB.", "This is the lowest state found from nine collinear starts. On the structure relaxed from parallel spins, rougher runs with fewer k-points give the states these energies in meV per magnetic atom, by the share of La1–La1 pairs that are opposed: parallel, 0; 1/4 at 5.65 Å and none at 6.94 Å, +30; none at 5.65 Å and all at 6.94 Å, +33; half at 5.65 Å and half at 6.94 Å (0.2 μB on La), +41. With each relaxed and with the full k-points, the best other state of short period lies 35 meV per magnetic atom higher. An order that turns over less often, as with two layers up and two down, or unevenly, as with one spin in four, lies closer to parallel spins, at +30 meV per magnetic atom in the rougher runs, but isn't counted as the best other state. The list leaves out the state without moments, which lies at +49. The atoms that count as magnetic here are 1/5 of the La.", "Band gap (r²SCAN+D3): none, so it is a metal. The density of states at the Fermi level, averaged over about 0.1 eV, is 0.66 per eV per atom. Its spin polarisation is 38%, in favour of the majority spin."]}, "run_times": {"this_calculation": ["r²SCAN+D3 single point, 3 runs (16 atoms): from 7 s (75 k-points, light settings) to 46 s (3×3×3 k-mesh, spin-polarised) on 4 vCPUs, summing to 82 s.", "r²SCAN+D3 single point, 10 runs (spin-polarised): from 7 s (16 atoms, 75 k-points, light settings) to 2.9 min (64 atoms, 32 k-points, light settings) on 16 vCPUs, summing to 8.4 min.", "r²SCAN+D3 relaxation, 2 runs (spin-polarised, 5 steps): 35 s (16 atoms, 5×5×5 k-mesh) and 86 s (32 atoms, 75 k-points) on 16 vCPUs.", "r²SCAN+D3 single point with band energies (16 atoms, 200 k-points, bands at 70 k-points, spin-polarised): 67 s on 16 vCPUs (Intel Xeon).", "s-dftd3, D3 dispersion energies at several volumes (16 atoms): 1 s on 4 vCPUs (AMD EPYC).", "Together these used 3.2 vCPU-hours."]}}